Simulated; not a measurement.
{"formula": "ZrCoC", "space_group": "P-62m", "property": "relaxed structure and formation energy", "method": {"name": "r²SCAN", "program": "dft", "known_error": "On magnetic metals in our tests, it missed measured formation enthalpies by 0.08 eV per atom and volumes by 2% on average. Its competing phases and elements may have used any of our builds. Put on one zero, their energies agreed within 0.13 meV per atom in nine of ten, but about one magnetic run in fifty ended in another state."}, "notes": ["The hull is built from a list of measured and predicted phases of these elements, in the same method. Most of those were relaxed by a learned potential and then loosely by DFT, which in a few left the potential's cell as it was.", "In our tests the cohesive energies of 22 transition metals missed by 0.4 eV per atom on average, and a compound carries its elements' errors in proportion.", "The states at the Fermi level are averaged over about 0.1 eV.", "A label such as C1 counts that element's sites, in the structure's order.", "Our list of phases has no other structure of this formula, so none was compared.", "r²SCAN puts the magnetic metals Cr, Fe and Co too low in energy beside many of their compounds, so one that has been made can seem unstable, most of all where that element is among its competing phases. In our tests, the formation energies of CoSb, Co₂P, Zr₂Co, HfCo₂, FeGe, FeSi and Cr₃Si lay about 0.1 to 0.2 eV per atom above measured ones, but those of Pt's alloys with Cr or Fe (CrPt₃, FePt, FePt₃ and Fe₃Pt) lay about as far below.", "r²SCAN can give a metal moments that are too large, or that the real one lacks, and can choose the wrong order."], "structure": {"cell": {"a": 6.023, "c": 3.272}, "sites": [["Zr", "3f", 0.4068, 0, 0], ["Co", "3g", 0.7611, 0, 0.5], ["C", "1a", 0, 0, 0], ["C", "2d", "1/3", "2/3", 0.5]], "relaxed_in": "r²SCAN", "before_relaxation": {"source": "a guess, made by putting other elements into a known structure and scaling its cell", "space_group": "P-62m", "cell": {"a": 5.657, "c": 3.486}, "sites": [["Zr", "3f", 0.4351, 0, 0], ["Co", "3g", 0.7572, 0, 0.5], ["C", "1a", 0, 0, 0], ["C", "2d", "1/3", "2/3", 0.5]]}}, "values": {"formation_energy_eV_per_atom": -0.325, "energy_above_hull_meV_per_atom": 344, "cohesive_energy_eV_per_atom": 6.34, "band_gap_eV": 0.0, "states_at_fermi_level_per_eV_per_atom": 0.25, "unenhanced_sommerfeld_coefficient_mJ_per_K2_per_mol_of_atoms": 0.59, "density_g_per_cm3": 7.86, "volume_Å3_per_atom": 11.42, "magnetic_order": "antiferromagnetic", "kind_of_order_is_decided_in_this_method": true, "net_moment_μB_per_formula_unit": 0.0, "dimensions_of_bonding": 3, "is_polar": false, "nearest_neighbours_Å": {"Co–C": 2.18, "Zr–C": 2.45}, "neighbours": {"Zr": "5 C at 2.45 Å, 6 Co at 2.69 Å and 4 Zr at 3.16 Å", "Co": "4 C (2 at 2.18 and 2 at 2.34 Å), 2 Co at 2.49 Å and 6 Zr at 2.69 Å [CoC₄ tetrahedron, angles 96 to 116°]", "C1": "6 Co at 2.18 Å and 3 Zr at 2.45 Å [CCo₆Zr₃ tricapped trigonal prism]", "C2": "3 Co at 2.34 Å and 6 Zr at 2.45 Å"}, "lowest_mixture_of_other_formulas": [{"formula": "ZrC", "space_group": "Fm-3m", "share_of_atoms": 0.667, "formation_energy_eV_per_atom": -1.003, "structure_is_from": "the Materials Project"}, {"formula": "Co", "share_of_atoms": 0.333}], "energy_above_that_mixture_meV_per_atom": 344}, "notes_on_the_results": {"notes": ["DFT reaches this structure both by itself and after a learned potential has taken the relaxation's first steps. No distortion of lower symmetry was looked for, except any that an order of spins or orbitals brings, so the crystal may be unstable against one.", "Through its 5 C, Zr shares edges with 6 Zr and 6 Co, and corners with 10 Zr (Zr–C–Zr 120 to 136°) and 6 Co. Through its 4 C, Co shares edges with 6 Zr and 2 Co, and corners with 6 Zr and 10 Co (Co–C–Co 97 to 141°).", "The formation energy is relative to ω-Zr (lower in r²SCAN than its usual form), ferromagnetic fcc Co (lower in r²SCAN than its usual form) and graphite.", "Its electrons could fill whole bands, but these overlap the next by at least 0.71 eV."]}, "run_times": {"relaxation_and_ground_state": ["The learned potential PET-OMat, first guess at the structure, which DFT may not use (9 atoms): 10 s on 4 vCPUs (AMD EPYC).", "r²SCAN single point, 14 runs: from 9 s (9 atoms, 396 k-points, light settings) to 39 s (9 atoms, 396 k-points, spin-polarised, light settings) on 4 vCPUs (AMD EPYC), summing to 4.9 min.", "r²SCAN single point, 15 runs (spin-polarised): from 15 s (9 atoms, 1,600 k-points) to 41 s (18 atoms, 800 k-points) on 16 vCPUs (AMD EPYC), summing to 6.5 min.", "r²SCAN relaxation, 6 runs (spin-polarised): from 14 s (9 atoms, 539 k-points, 7 steps) to 32 s (18 atoms, 180 k-points, 6 steps) on 16 vCPUs (AMD EPYC), summing to 2.4 min.", "r²SCAN relaxation, 2 runs (9 atoms): 14 s (200 k-points, 6 steps) and 17 s (539 k-points, 4 steps) on 4 vCPUs (AMD EPYC).", "r²SCAN single point with band energies, 3 runs (18 atoms, 8×8×8 k-mesh, spin-polarised): from 19 s (bands at 9 k-points) to 78 s (bands at 318 k-points) on 16 vCPUs (AMD EPYC), summing to 2.3 min.", "Together these used 3.3 vCPU-hours."]}}